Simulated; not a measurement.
{"formula": "ZnSnP2", "space_group": "I-42d", "property": "an insulator's onset of absorption, refractive index and limiting solar efficiency", "method": {"name": "an absorption spectrum, starting from the crystal as relaxed in r²SCAN", "program": "dft", "settings": {"gap": "own", "wavelength": 589, "thickness": 500}, "run_in": "r²SCAN", "by_quantity": ["optical gap: r²SCAN with independent particles and r²SCAN's gap, where absorption reaches 1 per μm", "birefringence: r²SCAN with independent particles and r²SCAN's gap, at long wavelengths; in size", "electronic permittivity: r²SCAN with independent particles and r²SCAN's gap; a mean over directions", "refractive index: r²SCAN with independent particles and r²SCAN's gap, at long wavelengths; a mean over directions"], "in_general": "Direct transitions are summed as independent particles, usually on r²SCAN's bands, and all are moved by one shift, to the chosen method's least direct gap. Excitons, local fields, phonons and spin–orbit coupling are left out. Abbe numbers are typically a quarter too high, and absorption near the edge is often only half the measured. The DFT code gives the shifted dielectric function and the gap's transitions, from few k-points, since it interpolates by k·p theory. Our own scripts work out the absorption, indices, Kane energy and a film's limiting efficiency under NREL's ASTM G173 spectrum."}, "values": {"photon_energy_at_which_absorption_reaches_1_per_μm_in_eV": 1.32, "height_of_the_onset_of_absorption_above_the_band_gap_in_eV": 0.06, "Kane_energy_of_the_transition_across_the_least_direct_gap_in_eV": 12.56, "spread_of_the_onset_of_absorption_between_polarisations_in_eV": 0.02, "absorption_coefficient_at_589_nm_in_per_μm": 7.29, "limiting_solar_efficiency_of_a_film_500_nm_thick_in_%": 30.1, "refractive_index_at_589_nm": 4.05, "refractive_index_at_589_nm_if_that_lies_below_the_direct_gap": null, "long-wave_refractive_index_by_independent_particles": 3.29, "electronic_permittivity_by_independent_particles": 10.84, "birefringence_at_589_nm": 0.023, "birefringence_at_589_nm_if_that_lies_below_the_direct_gap": null, "long-wave_birefringence_by_independent_particles": 0.024, "Abbe_number": null}, "structure": {"cell": {"a": 5.651, "c": 11.324}, "sites": [["Zn", "4a", 0, 0, 0], ["Sn", "4b", 0, 0, 0.5], ["P", "8d", 0.2283, 0.25, 0.125]], "relaxed_in": "r²SCAN", "starting_structure": "a calculated one from the Materials Project"}, "notes_on_the_results": {"notes": ["Optical spectrum by independent particles, in the DFT code with r²SCAN, without excitons, local fields, phonons or spin–orbit coupling. The least direct gap is the same as in r²SCAN, 1.25 eV. That is also its band gap.", "The transition across r²SCAN's least direct gap, at Γ, is allowed: its Kane energy 2|p|²/m is 12.56 eV, as a mean over polarisations (13 across c and 12 along c). That is summed over the 3 transitions within about 0.03 eV of the lowest.", "Averaged over polarisations, absorption reaches 1 per μm (10⁴ cm⁻¹) at 1.32 eV, which is 0.06 eV above the band gap of 1.25 eV, and 10 per μm at 2.20 eV. At 589 nm (2.10 eV) it is 7.3 per μm.", "The polarisations' onsets lie close together: their spread, from where one reaches 1 per μm to where all do, is 0.02 eV.", "Up to 8 eV, the mean ε₂ has peaks of 11 at 2.6 eV and 19 at 4.6 eV.", "With the ions held, the mean permittivity is 10.84 in the static limit, for a long-wave index of 3.29 and a birefringence of 0.024. At 589 nm the mean refractive index is 4.05 (4.06 across c and 4.03 along c), with a birefringence of 0.023. That photon's energy lies above the direct gap, so the index there is the real part of a complex one, and can change fast with the wavelength. The mean index rises by 0.3226 from 656 to 486 nm, for an Abbe number of 9.5, which doesn't count, since the crystal absorbs at or near those wavelengths.", "Sunlight (AM1.5G) offers 37.4 mA/cm² above the band gap of 1.25 eV, of which a film 500 nm thick on a mirror, with no reflection at its front, absorbs 34.3. With only the radiative loss of a perfect absorber with that gap, the film's efficiency would be 30.1%."]}, "run_times": {"this_calculation": ["r²SCAN single point with independent-particle optics, 2 runs (8 atoms, 5×5×5 k-mesh): 14 s (1 k-point for the optics, 13 empty bands) and 1.8 min (35 empty bands) on 4 vCPUs (Intel Xeon)."]}}